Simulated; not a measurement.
{"formula": "ScTi5Rh6", "space_group": "Cmmm", "property": "plasma frequency and Fermi velocity", "method": {"name": "r²SCAN", "program": "The DFT code and BoltzTraP2 26.3.1", "known_error": "In our tests on 28 metals, its plasma frequencies missed the measured ones by 13% in the median and were mostly too high, most of all in the magnets Fe and FeSn, at 1.7 and 2.6 times the measured."}, "notes": ["BoltzTraP2 interpolated the bands from 13200 irreducible k-points. The sums over the Fermi surface are at 300 K, without spin–orbit coupling. The plasma frequency is Drude's, unscreened. All electrons are taken to have one mean free path λ, which isn't calculated. Correlations that make electrons heavier are left out.", "These are the figures of the magnetic order that is given, and can change much with that order.", "The remaining notes are on the crystal's structure and ground state.", "r²SCAN can give a metal moments that are too large, or that the real one lacks, and can choose the wrong order."], "caution": "The crystal's structure or ground state is in some doubt; see the notes after the results.", "values": {"plasma_frequency_eV": 3.81, "rms_fermi_velocity_1e5_m_per_s": 3.59, "resistivity_times_mean_free_path_1e-16_ohm_m2": 13.9, "lowest_plasma_frequency_eV": 2.86, "highest_plasma_frequency_eV": 4.68, "resistivity_times_mean_free_path_along_best_axis_1e-16_ohm_m2": 8.73, "resistivity_times_mean_free_path_along_worst_axis_1e-16_ohm_m2": 27.3}, "structure": {"cell": {"a": 4.234, "b": 12.683, "c": 6.772}, "sites": [["Sc", "2a", 0, 0, 0], ["Ti", "2d", 0, 0, 0.5], ["Ti", "4i", 0, 0.3242, 0], ["Ti", "4j", 0, 0.3346, 0.5], ["Rh", "4l", 0, 0.5, 0.2631], ["Rh", "8n", 0, 0.1688, 0.2727]], "relaxed_in": "r²SCAN", "starting_structure": "a calculated one from the Alexandria database"}, "ground_state": {"method": "r²SCAN", "program": "dft", "energy_above_hull_meV_per_atom": 27, "magnetic_order": "antiferromagnetic", "kind_of_order_is_decided_in_this_method": false}, "notes_on_the_results": {"notes": ["The plasma frequency is 4.68 eV along c, 3.67 along a and 2.86 along b, with a root mean square of 3.81. On their own k-mesh, these sums have 0.65 states per eV and atom at the Fermi level.", "The resistivity times λ is 8.73 × 10⁻¹⁶ Ω m² along c, 15.5 along a and 27.3 along b, with a harmonic mean of 13.9.", "The remaining notes are on the crystal's structure and ground state.", "The magnetic order is undecided, since the lowest states are too close to rank with confidence."]}, "run_times": {"this_property": ["r²SCAN single point with band energies, 98 runs (24 atoms, 240 k-points, spin-polarised): from 55 s (bands at 50 k-points) to 4.0 min (bands at 253 k-points) on 16 vCPUs (AMD EPYC), summing to 3.8 h.", "BoltzTraP2, band interpolation and Boltzmann transport, 5 runs (24 atoms): from 8 s (34 bands, 50 irreducible k-points) to 32 s (32 bands, 1,760 irreducible k-points) on 4 vCPUs (AMD EPYC), summing to 69 s.", "BoltzTraP2, band interpolation and Boltzmann transport, 2 runs (24 atoms): 1.7 min (34 bands, 4,864 irreducible k-points) and 13 min (32 bands, 13,200 irreducible k-points) on 32 vCPUs.", "Together these used 69 vCPU-hours."]}}